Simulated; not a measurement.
{"formula": "Zr2Ni", "space_group": "I4/mcm", "property": "relaxed structure and ground state", "method": {"name": "BLYP", "program": "dft", "in_general": "The crystal is relaxed with density functional theory in a plane-wave PAW code, using BLYP, a GGA functional, with spin. DFT starts from a learned potential's guess (PET-MAD or PET-OMat) where that lies near the starting structure, and from the starting structure too where the guess goes far. A few collinear magnetic orders are tried wherever a moment survives, and the relaxation keeps the starting symmetry unless such an order lowers it. All this is at 0 K, for perfectly ordered crystals, without zero-point energy, spin–orbit coupling, a Hubbard U or long-range dispersion forces."}, "structure": {"cell": {"a": 6.563, "c": 5.338}, "sites": [["Zr", "8h", 0.1634, 0.6634, 0], ["Ni", "4a", 0, 0, 0.25]], "relaxed_in": "BLYP", "starting_structure": "a measured one from the Crystallography Open Database", "before_relaxation": {"space_group": "I4/mcm", "cell": {"a": 6.487, "c": 5.266}, "sites": [["Zr", "8h", 0.1641, 0.6641, 0], ["Ni", "4a", 0, 0, 0.25]]}}, "values": {"volume_Å3_per_atom": 19.16, "density_g_per_cm3": 6.97, "formation_energy_eV_per_atom": -0.358, "band_gap_eV": 0.0, "magnetic_order": "none"}, "measured": ["Measured at an unlisted temperature: a = 6.487 Å and c = 5.266 Å (Zeitschrift für Physikalische Chemie (Frankfurt Am Main) 163, 219, 1989; COD 1539772). The relaxed volume is 3.8% larger. In the measured cell, the relaxed fractional coordinates put every atom within 0.01 Å of its measured place."], "notes_on_the_results": {"notes": ["Relaxed Zr₂Ni: space group I4/mcm, 6 atoms in the primitive cell, 19.16 Å³ per atom, 6.97 g/cm³", "Neighbours: Zr has 4 Ni at 2.79 Å and 11 Zr at 3.03 to 3.47 Å. Ni has 2 Ni at 2.67 Å and 8 Zr at 2.79 Å.", "Formation energy: −0.358 eV per atom, from hcp Zr (space group P6_3/mmc) and ferromagnetic fcc Ni (space group Fm-3m).", "Magnetism: no moments. No lower state came from starting with parallel or opposed spins.", "Band gap (BLYP): none, so it is a metal. The density of states at the Fermi level, averaged over about 0.1 eV, is 1.16 per eV per atom."]}, "run_times": {"this_calculation": ["BLYP single point, 17 runs: from 6 s (6 atoms, 7×7×7 k-mesh, light settings) to 1.9 min (6 atoms, 7×7×7 k-mesh, spin-polarised, light settings) on 4 vCPUs, summing to 12 min.", "BLYP relaxation (6 atoms, 7×7×7 k-mesh, 7 steps): 37 s on 4 vCPUs (Intel Xeon).", "BLYP single point with band energies (6 atoms, 360 k-points, bands at 163 k-points): 20 s on 4 vCPUs (Intel Xeon).", "Together these used 51 vCPU-minutes."]}}